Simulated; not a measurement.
{"formula": "Ca2Ni3Ge2", "space_group": "C2/m", "property": "electric field gradients and quadrupole couplings", "method": {"name": "r²SCAN", "program": "our DFT code", "known_error": "In our tests on 74 crystals, 83 quadrupole couplings of various elements lay typically 10% from the measured ones, and within 25% four times in five, though small ones can be far off."}, "notes": ["The gradients are for atoms at rest. Vzz is the tensor's principal value of largest size. A coupling is the size of eQVzz/h, for the isotope's tabulated quadrupole moment Q (Stone, IAEA, INDC(NDS)-0833, 2021). A site's number counts its element's sites in the structure's order."], "caution": "Some of these results are doubtful; see the notes after them.", "values": {"sites": {"Ca": {"Vzz_1e21_V_per_m2": 2.88, "asymmetry": 0.99, "isotope": "43Ca", "quadrupole_coupling_size_MHz": 2.84, "highest_NQR_line_MHz": 0.544}, "Ni1": {"Vzz_1e21_V_per_m2": -4.37, "asymmetry": 0.01, "isotope": "61Ni", "quadrupole_coupling_size_MHz": 17.1, "highest_NQR_line_MHz": 8.55}, "Ni2": {"Vzz_1e21_V_per_m2": 2.26, "asymmetry": 1.0, "isotope": "61Ni", "quadrupole_coupling_size_MHz": 8.85, "highest_NQR_line_MHz": 5.1}, "Ge": {"Vzz_1e21_V_per_m2": -3.54, "asymmetry": 0.62, "isotope": "73Ge", "quadrupole_coupling_size_MHz": 16.8, "highest_NQR_line_MHz": 2.71}}}, "structure": {"cell": {"a": 10.695, "b": 3.817, "c": 6.777, "beta": 116.82}, "sites": [["Ca", "4i", 0.3714, 0, 0.2448], ["Ni", "2a", 0, 0, 0], ["Ni", "4i", 0.1583, 0, 0.4217], ["Ge", "4i", 0.3576, 0, 0.7803]], "relaxed_in": "r²SCAN", "starting_structure": "a calculated one from the Alexandria database"}, "ground_state": {"method": "r²SCAN", "program": "our DFT code", "energy_above_hull_meV_per_atom": 70, "magnetic_order": "none"}, "notes_on_the_results": {"notes": ["The gradient at Ni1 and Ni2 is less sure than the known error says. In our repeats of gradients over 0.3 × 10²¹ V/m² that passed our other checks, our DFT code's and VASP's sizes differed by over a quarter at 17 of 48 sites of Ni and 12 of 44 of Ir, against 4% of all others.", "At Ni1, Ni2 and Ge, a coarser mesh of k-points may change the gradient by up to a quarter, or by 0.04 × 10²¹ V/m² where it is small.", "Where the asymmetry is near 1, Vzz's sign and axis say little.", "The remaining notes are on the crystal's structure and ground state.", "The crystal lies 70 meV per atom above another structure of this formula, one from the Materials Project in space group Pmma."]}, "run_times": {"this_property": ["Our DFT code, r²SCAN single point with electric field gradients, 2 runs (7 atoms): 18 s (1,600 k-points) and 33 s (3,388 k-points) on 16 vCPUs (AMD EPYC)."]}}